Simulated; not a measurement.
{"formula": "ScCu3", "space_group": "Pm-3n", "property": "orbital make-up of the electronic states", "method": {"name": "r²SCAN, with Löwdin's projections of the states", "program": "our DFT code", "known_error": "In our tests on 61 crystals, our DFT code and VASP agreed within 0.05 eV on a centre and 1 point on a share nine times in ten, but another choice of orbitals often changes a share by 10 to 60% of itself, and typically moves a centre by 0.1 eV, or by 0.3 for an early metal's d and 0.7 for a metal's p."}, "notes": ["Our DFT code projects the states on free atoms' orbitals, made orthogonal by Löwdin's method, and our own script averages over energy, so counts and shares are approximate.", "A shell's centre is the mean energy of the middle 80% of its filled states, over all its element's atoms, and its marks are the means around their 10% and 90% points. Its count includes its share of the bonds, so a formally empty shell has one too.", "Energies are from the Fermi level, and states are counted down to −12 eV, or −17 for Sc 3d. A shell may have gaps between its marks, so its centre is a mean and needn't be a level. Weight in a distant band can pull a mark far out, and the centre too.", "Densities of states are of both spins, and are converged to about 5%, except beside narrow peaks and in dips. Those at the Fermi level are averaged over about 0.1 eV, so beside a steep edge they take in its tail.", "The d shell of Sc is wide enough to take in part of the neighbours' states, so its weight in the filled states and at the Fermi level can be too high."], "caution": "Some of these results are doubtful; see the notes after them.", "structure": {"cell": {"a": 4.801}, "sites": [["Sc", "2a", 0, 0, 0], ["Cu", "6c", 0.25, 0, 0.5]], "relaxed_in": "r²SCAN", "starting_structure": "a calculated one from the Alexandria database"}, "values": {"filled_shells": {"Sc 3d": {"electrons_per_atom": 2.2, "centre_eV": -2.64, "lower_mark_eV": -5.1, "upper_mark_eV": -0.8}, "Cu 3d": {"electrons_per_atom": 9.7, "centre_eV": -3.53, "lower_mark_eV": -4.6, "upper_mark_eV": -2.6}}, "states_at_the_fermi_level_per_eV_per_atom": 0.047, "mean_states_per_eV_per_atom_in_ranges_from_the_fermi_level": {"−1.5 to 0 eV": 0.34, "−0.3 to 0 eV": 0.051, "0 to 0.3 eV": 0.045, "0 to 1.5 eV": 0.49}, "shares_at_the_fermi_level_percent": {"Sc 3d": 18, "Cu 3d": 15, "the rest": 67}, "states_at_the_fermi_level_per_eV_per_atom_of_its_element": {"Sc 3d": 0.035, "Cu 3d": 0.009}}, "ground_state": {"method": "r²SCAN", "program": "our DFT code", "energy_above_hull_meV_per_atom": 32, "magnetic_order": "none"}, "notes_on_the_results": {"notes": ["Within 1.5 eV of the Fermi level the density of states, per eV and atom and averaged over about 0.1 eV, is highest (1.30) at +1.00 eV. Within 1.5 eV of the Fermi level it is lowest (0.045) at +0.15 eV.", "The rest of the states lies in shells that aren't named, such as most elements' outer s, or in no orbital, as between the atoms. At the Fermi level it is so large that the named shells are a poor description. Most metals' empty p shells aren't projected on, so their neighbours' counts and shares take in part of that weight."]}, "run_times": {"this_property": ["Our DFT code, r²SCAN single point with density of states (8 atoms, 8×8×8 k-mesh, 14×14×14 k-mesh for the density of states): 33 s on 4 vCPUs (Intel Xeon)."]}}